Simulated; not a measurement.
{"formula": "TaW3", "space_group": "Immm", "property": "plasma frequency and Fermi velocity", "method": {"name": "r²SCAN", "program": "The DFT code and BoltzTraP2 26.3.1", "known_error": "In our tests on 28 metals, its plasma frequencies missed the measured ones by 13% in the median and were mostly too high, most of all in the magnets Fe and FeSn, at 1.7 and 2.6 times the measured."}, "notes": ["BoltzTraP2 interpolated the bands from 1193 irreducible k-points. The sums over the Fermi surface are at 300 K, without spin–orbit coupling. The plasma frequency is Drude's, unscreened. All electrons are taken to have one mean free path λ, which isn't calculated. Correlations that make electrons heavier are left out."], "values": {"plasma_frequency_eV": 6.47, "rms_fermi_velocity_1e5_m_per_s": 8.87, "resistivity_times_mean_free_path_1e-16_ohm_m2": 11.2, "lowest_plasma_frequency_eV": 6.33, "highest_plasma_frequency_eV": 6.55, "resistivity_times_mean_free_path_along_best_axis_1e-16_ohm_m2": 10.7, "resistivity_times_mean_free_path_along_worst_axis_1e-16_ohm_m2": 11.8}, "structure": {"cell": {"a": 3.196, "b": 4.516, "c": 9.052}, "sites": [["Ta", "2a", 0, 0, 0], ["W", "2c", 0.5, 0.5, 0], ["W", "4j", 0.5, 0, 0.2535]], "relaxed_in": "r²SCAN", "starting_structure": "a calculated one from the Open Quantum Materials Database"}, "ground_state": {"method": "r²SCAN", "program": "dft", "energy_above_hull_meV_per_atom": 5, "magnetic_order": "none"}, "notes_on_the_results": {"notes": ["The plasma frequency is 6.55 eV along a, 6.53 along b and 6.33 along c, with a root mean square of 6.47.", "The resistivity times λ is 10.7 × 10⁻¹⁶ Ω m² along a, 11.1 along b and 11.8 along c, with a harmonic mean of 11.2."]}, "run_times": {"this_property": ["r²SCAN single point with band energies, 4 runs (4 atoms, 648 k-points): from 9 s (bands at 320 k-points) to 14 s (bands at 520 k-points) on 4 vCPUs (AMD EPYC), summing to 43 s.", "r²SCAN single point with band energies (4 atoms, 648 k-points, bands at 1,193 k-points): 8 s on 16 vCPUs (AMD EPYC).", "BoltzTraP2, band interpolation and Boltzmann transport, 3 runs (4 atoms): from 8 s (5 bands, 188 irreducible k-points) to 15 s (6 bands, 1,193 irreducible k-points) on 4 vCPUs (AMD EPYC), summing to 33 s.", "Together these used 7.2 vCPU-minutes."]}}